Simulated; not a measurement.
{"formula": "Sr8PtSi2O14", "space_group": "C2", "property": "lattice thermal conductivity", "of": {"temperature_K": 600}, "method": {"name": "the phonons' Boltzmann equation by relaxation times, with three-phonon and isotope scattering, and wave-like tunnelling between branches, on forces from r²SCAN", "program": "The DFT code and phono3py 4.13, with our own scripts for the force constants", "known_error": "In our tests near 300 K, some in PBEsol, crystals that were too anharmonic for this method or had imaginary modes came out at 0.3 to 4 times the measured value."}, "notes": ["The crystal is taken as perfectly ordered, and any mixing of its elements on one kind of site, as in a solid solution, would usually lower the conductivity, and greatly if their masses differ widely.", "An element's sites are numbered in the order in which the structure lists them.", "Wavevectors q are in the reciprocal axes of the conventional cell.", "The values leave out spin–orbit coupling.", "The remaining notes are on the crystal's structure and ground state.", "In our tests on compounds of Rh, Ir, Pd, Pt or Au with oxygen or a halogen, the gap in r²SCAN was typically 30 to 50% narrower than HSE06's, which may itself be too wide."], "caution": "Some of these results are doubtful; see the notes after them.", "structure": {"cell": {"a": 18.93, "b": 5.729, "c": 7.183, "beta": 110.54}, "sites": [["Sr", "4c", 0.0225, 0, 0.8007], ["Sr", "4c", 0.0924, 0.4808, 0.4596], ["Sr", "4c", 0.167, 0.5014, 0.9956], ["Sr", "4c", 0.1852, 0.9958, 0.292], ["Pt", "2a", 0, 0.5003, 0], ["Si", "4c", 0.1712, 0.9787, 0.7063], ["O", "4c", 0.0383, 0.5033, 0.7598], ["O", "4c", 0.0802, 0.261, 0.1414], ["O", "4c", 0.0799, 0.7381, 0.1406], ["O", "4c", 0.0874, 0.0205, 0.541], ["O", "4c", 0.1737, 0.0283, 0.9315], ["O", "4c", 0.1974, 0.7086, 0.6965], ["O", "4c", 0.2302, 0.1551, 0.6565]], "relaxed_in": "r²SCAN", "starting_structure": "a calculated one from the Materials Project"}, "values": {"conductivity_W_per_m_K": null}, "ground_state": {"method": "r²SCAN", "program": "dft", "energy_above_hull_meV_per_atom": 3, "magnetic_order": "none"}, "notes_on_the_results": {"notes": ["The conductivity isn't settled, since the fitted force constants give imaginary phonons, among them one of 12i cm⁻¹ at the zone-boundary point q = (1, 0, 0) (in the Brillouin zone of C2), with 43% of its kinetic energy on O (24% on O7), 39% on Sr (16% on Sr1 and 13% on Sr2) and 12% on Pt, so the crystal may be unstable at 0 K in this method, though the error from the fit or the k-points can be as large in a soft mode.", "With the imaginary modes simply left out, phono3py gives 0.85 W/(m K) at 600 K, as a mean over directions, with principal values from 0.82 to 0.88. That is by relaxation times and tunnelling, and without four-phonon scattering. It may be far off, and counts as no value. In our test in DFT, five real crystals with modes of up to 110i cm⁻¹ came out at 0.3 to 1.9 times their measured conductivities.", "Its harmonic spectrum, by frozen waves, leaves it unsettled whether any mode is imaginary. The lowest came out at 10i cm⁻¹ at the zone-boundary point q = (1, 0, 0)."]}, "run_times": {"this_property": ["Drawing of randomly displaced supercells: 6 s on 4 vCPUs (AMD EPYC).", "r²SCAN single point, 142 runs: from 11 s (75 atoms, 4 k-points) to 46 s (125 atoms, 6 k-points) on 16 vCPUs (AMD EPYC), summing to 52 min.", "r²SCAN single point, 4 runs (75 atoms): from 21 s (2 k-points) to 29 s (3 k-points) on 4 vCPUs (AMD EPYC), summing to 1.7 min.", "r²SCAN DFPT permittivity and Born charges with their ground state (25 atoms, 48 k-points, further k-points of its own for the field's response): 26 s on 16 vCPUs (AMD EPYC).", "phono3py, harmonic phonons, after a fit of force constants to given forces (25 atoms, 210 q-points): 12 min on 16 vCPUs (AMD EPYC).", "phono3py, phonon Boltzmann transport by relaxation times with three-phonon scattering, after a fit of force constants to given forces (25 atoms, 210 q-points): 13 min on 16 vCPUs (AMD EPYC).", "Together these used 21 vCPU-hours."]}}